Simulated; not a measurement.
{"material": "A monolayer of CuBiP₂Se₆, of CuInP₂S₆'s type", "series": ["A monolayer of CuBiP₂Se₆: the biaxial strain changes", "Monolayers of CuInP₂S₆'s type, with X, Bi and Se: the element X changes", "Monolayers of CuInP₂S₆'s type, with Cu, X and Se: the element X changes", "Monolayers of CuInP₂S₆'s type, with Cu, Bi and X: the element X changes"], "method": "Plane-wave PAW DFT in VASP, with static nuclei and a dipole correction, for a free-standing layer. It's relaxed in r²SCAN+rVV10 at 600 eV and 6×6 k-points, and everything is relaxed again in each of r²SCAN, PBEsol and LDA. The polar form's lattice is relaxed. HSE06 gives single points on the r²SCAN+rVV10 structures, at 450 eV and 3×3 k-points. Levels are generalised Kohn–Sham ones, on the mesh and the lines of symmetry, or for HSE06 on its mesh and at the main method's edges and valleys. Spin–orbit coupling is left out unless it's named, and starts with spin were tried in r²SCAN+rVV10. The layer's type of structure is assumed, and it may never have been made in that form. The polar form is tested by shaking it and relaxing it again without symmetry, in one cell. A reversal is the same in every cell, on the polar form's lattice. Its path is a climbing-image elastic band without symmetry, by way of the lowest of several forms that lie midway between the polarities. Any other of those that lies under that band's top gets a band too, and the lowest top, to within 1%, is the barrier. It's tested for a lower way beside it, by its curvatures or, if it's a midway form, by a shake. HSE06's barrier is only the highest of its energies at the summits and wells of r²SCAN+rVV10's path, and not its own saddle's. Real layers switch by nuclei and moving walls, so the barrier gives no coercive field or Curie temperature. The FFT grids are set by hand, so that compared runs share them, and VASP warns wherever one is under its accurate size.", "definitions": "The cell is hexagonal, with 10 atoms. The polar shift is the height of the mobile ion (Cu or Ag) over the middle of the chalcogens' two planes. The potential's step is the electrostatic potential in the vacuum above less that below, and so is positive where the dipole points up. An electron's vacuum level is that much higher below than above. The polarisation is the dipole per area, which is ε₀ times the step. The barrier is the top of the path over the polar form, with that form's lattice held.", "known_errors": ["Against measurements, r²SCAN+rVV10's mean absolute error, as a share of their mean, is 0.4% for lattice constants (16 values; 8% in changes between like cases, with 15 of 16 the right way; mark met); 21% for polar displacements in the types of NbOI₂ and CuInP₂S₆ (8 values, mostly too low; 33% in changes between like cases, with 5 of 5 the right way; mark missed); 5% for the metals' pairing in NbOI₂'s type (3 values, mostly too high; 16% in changes between like cases, with 3 of 3 the right way; mark met); and it's right on whether one cell is polar, antipolar or centred for 17 of 17 compounds (mark met). The marks are our own, and were set beforehand. Nearly all those measurements are of bulk crystals, and some at room temperature. They don't include the lattices of SnS, SnSe, GeS or GeSe, on which the methods differ far more.", "Polarisations and barriers weren't checked against measurements. In an early sample of these monolayers, r²SCAN+rVV10's barriers differ from the RPA's by 4.6% (4 cases, mostly above, and 8% at worst). A barrier depends steeply on the lattice. Repeats with other shakes and four times the search found no lower form, and moved the relaxed barriers by up to 0.2 meV a cell in SnS, GeSe and In₂Se₃, and 2.5 meV (0.9%) in CuInP₂S₆.", "In an early sample, Quantum ESPRESSO differs from VASP by 0.1% (2 cases, mostly below, and 0.8% at worst) in the polarisation, and 3.0% (2 cases, and 47% at worst) in the barrier. Each such percentage is the sum of the differences' sizes over the sum of the values'. A later case can differ by more than the sample's worst.", "Band edges and gaps weren't checked against measurements. These methods' gaps, HSE06's included, are usually under a free layer's quasiparticle gap.", "That coupling would move an edge on those atoms by tenths of an eV, and usually narrow the gap."], "verdict": {"r²SCAN+rVV10": "The polar form is a local minimum.", "r²SCAN": "The polar form is a local minimum.", "PBEsol": "The polar form is a local minimum.", "LDA": "The polar form is a local minimum.", "methods_agree_on_whether_it_has_a_stable_polar_form": "yes", "lower_forms": "Another form, listed below or met on the path of reversal, lies under it by at least 36 meV a cell in r²SCAN+rVV10, 74 meV a cell in PBEsol and 78 meV a cell in LDA."}, "form_relaxed_from_a_polar_start": {"r²SCAN+rVV10": {"lattice_A": [6.558], "thickness_A": 3.58, "polar_shift_A": 1.276}, "r²SCAN": {"lattice_A": [6.597], "thickness_A": 3.59, "polar_shift_A": 1.329}, "PBEsol": {"lattice_A": [6.497], "thickness_A": 3.53, "polar_shift_A": 1.246}, "LDA": {"lattice_A": [6.436], "thickness_A": 3.49, "polar_shift_A": 1.255}, "r²SCAN+rVV10_bonds_A": ["Bi: 3 Se at 2.90, 3 Se at 3.01", "Cu: 3 Se at 2.35"], "polarisation_pC_per_m": {"r²SCAN+rVV10": 2.57, "r²SCAN": 2.43, "PBEsol": 2.87, "LDA": 2.88, "HSE06": 2.55}, "potential's_step_V": {"r²SCAN+rVV10": 0.29, "r²SCAN": 0.275, "PBEsol": 0.325, "LDA": 0.325, "HSE06": 0.288}, "gap_eV": {"r²SCAN+rVV10": 1.702, "r²SCAN": 1.701, "PBEsol": 1.27, "LDA": 1.256, "HSE06": 2.241}, "valence_and_conduction_edges_against_the_vacuum_above_eV": {"r²SCAN+rVV10": [-5.69, -3.988], "r²SCAN": [-5.711, -4.011], "PBEsol": [-5.463, -4.193], "LDA": [-5.623, -4.366], "HSE06": [-6.028, -3.787]}, "their_places": {"r²SCAN+rVV10": ["0.50 of the way from Γ to M", "Γ"], "HSE06": ["0.50 of the way from Γ to M", "Γ"]}}, "other_forms'_energies_on_that_lattice_meV_per_cell": {"with no polar shift": {"r²SCAN+rVV10": 108.17, "r²SCAN": 153.48, "PBEsol": 53.33, "LDA": 48.41, "HSE06": 85.96}, "with the mobile ion in the middle plane, moved towards the other metal": {"r²SCAN+rVV10": 28.98, "r²SCAN": 56.76, "PBEsol": -2.09, "LDA": 5.39}, "with the mobile ion in the middle plane, moved towards the phosphorus": {"r²SCAN+rVV10": 93.13, "r²SCAN": 129.29, "PBEsol": 52.78, "LDA": "relaxes to no shift"}, "antipolar, with alternate rows of cells reversed": {"r²SCAN+rVV10": -30.9, "r²SCAN": 10.2, "PBEsol": -74.1, "LDA": -78.3}}, "other_forms'_energies_on_their_own_lattices_meV_per_cell": {"with no polar shift": {"r²SCAN+rVV10": 106.51, "r²SCAN": 150.92, "PBEsol": 53.35, "LDA": 48.52}}, "reversal_with_the_lattice_held": {"barrier_meV_per_cell": {"r²SCAN+rVV10": 74.2, "r²SCAN": 99.79, "PBEsol": 36.62, "LDA": 36.61, "HSE06": 75.44}, "deeper_well": "In PBEsol this path passes through a deeper well, out of which the climb is greater than the barrier.", "methods_agree_that_the_top_is_above_the_polar_form": "yes", "route": {"r²SCAN+rVV10": "By the form with the mobile ion in the middle plane, moved towards the other metal, with a top on each side of that.", "r²SCAN": "By the form with the mobile ion in the middle plane, moved towards the other metal, with a top on each side of that.", "PBEsol": "By the form with the mobile ion in the middle plane, moved towards the other metal, with a top on each side of that.", "LDA": "By the form with the mobile ion in the middle plane, moved towards the other metal, with a top on each side of that."}, "r²SCAN+rVV10_path": {"note": "The second half is the first one's image.", "distance_over_all_atoms_A": [0.0, 0.33, 0.71, 1.01, 1.29, 1.79, 2.13], "energy_meV_per_cell": [0.0, 25.1, 62.8, 67.9, 74.2, 52.8, 29.0], "polar_shift_A": [1.28, 1.02, 0.74, 0.54, 0.4, 0.16, 0.0], "potential's_step_V": [0.29, 0.28, 0.23, 0.17, 0.13, 0.05, 0.0], "bonds_at_the_top_A": ["Bi: 1 Se at 2.88, 2 Se at 2.95, 1 Se at 3.00, 1 Se at 3.01, 1 Se at 3.02", "Cu: 1 Se at 2.42, 1 Se at 2.44, 1 Se at 2.50, 1 Se at 2.77, 1 Se at 3.18, 1 Se at 3.37"], "largest_force_left_at_the_top_eV_per_A": 0.016}}, "other_forms_in_larger_cells": {"search": "The learned potential PET-MAD relaxed 96 shaken starts in cells of 1×1, 2×1 and 1×2, on the polar form's lattice. r²SCAN+rVV10 then roughly relaxed its lowest other forms, which can lead back to one that is listed above.", "r²SCAN+rVV10": [{"cell": "2×1", "energy_over_the_polar_form_meV_per_cell": -36.0, "space_group_within_0.1_A": "P2_1", "size_of_its_step_V": 0.0, "thickness_A": 3.96}, {"cell": "2×1", "energy_over_the_polar_form_meV_per_cell": -31.0, "space_group_within_0.1_A": "P2_1", "size_of_its_step_V": 0.0, "thickness_A": 4.35}]}, "r²SCAN+rVV10_structure_relaxed_from_a_polar_start": {"cell_A": [[5.6792, -3.2789, 0.0], [5.6792, 3.2789, 0.0], [0.0, 0.0, 18.0]], "fractional_positions": {"Cu": "0.3333 0.3333 0.5710", "Bi": "0.6667 0.6667 0.4833", "P": "0.0000 0.0000 0.5593; 0.0000 0.0000 0.4333", "Se": "0.9866 0.3265 0.5994; 0.6579 0.2916 0.4007; 0.6869 0.9866 0.5994; 0.0505 0.6579 0.4007; 0.3265 0.6869 0.5994; 0.2916 0.0505 0.4007"}}, "run_times": ["r²SCAN+rVV10 relaxation in VASP, 12 runs (10 to 20 atoms): 642 to 2,863 s each on 32 vCPUs (AMD EPYC, Intel Xeon).", "r²SCAN+rVV10 relaxation in VASP, 6 runs (10 atoms): 368 to 1,804 s each on 16 vCPUs (AMD EPYC).", "r²SCAN+rVV10 single point and bands in VASP (10 atoms): 409 s on 32 vCPUs (AMD EPYC).", "r²SCAN+rVV10 elastic band in VASP, 6 runs (10 atoms): 1,894 to 3,212 s each on 32 vCPUs (AMD EPYC).", "r²SCAN relaxation in VASP, 7 runs (10 atoms): 567 to 1,948 s each on 16 vCPUs (AMD EPYC).", "r²SCAN single point and bands in VASP (10 atoms): 228 s on 32 vCPUs (AMD EPYC).", "r²SCAN relaxation in VASP, 5 runs (10 to 20 atoms): 805 to 1,955 s each on 32 vCPUs (AMD EPYC, Intel Xeon).", "r²SCAN elastic band in VASP, 6 runs (10 atoms): 1,880 to 4,555 s each on 32 vCPUs (AMD EPYC, Intel Xeon).", "PBEsol relaxation in VASP, 3 runs (10 atoms): 434 to 1,607 s each on 8 vCPUs (AMD EPYC).", "PBEsol single point and bands in VASP (10 atoms): 172 s on 16 vCPUs (AMD EPYC).", "PBEsol single point and bands with spin–orbit coupling in VASP (10 atoms): 921 s on 32 vCPUs (AMD EPYC).", "PBEsol relaxation in VASP, 4 runs (10 atoms): 779 to 949 s each on 16 vCPUs (AMD EPYC).", "PBEsol elastic band in VASP, 4 runs (10 atoms): 1,450 to 2,201 s each on 32 vCPUs (AMD EPYC, Intel Xeon).", "PBEsol relaxation in VASP, 3 runs (20 atoms): 214 to 1,837 s each on 32 vCPUs (AMD EPYC, Intel Xeon).", "LDA relaxation in VASP, 3 runs (10 atoms): 389 to 1,551 s each on 8 vCPUs (AMD EPYC).", "LDA single point and bands in VASP (10 atoms): 305 s on 16 vCPUs (Intel Xeon).", "LDA relaxation in VASP, 4 runs (10 atoms): 668 to 1,105 s each on 16 vCPUs (AMD EPYC, Intel Xeon).", "LDA elastic band in VASP, 3 runs (10 atoms): 1,875 to 1,934 s each on 32 vCPUs (AMD EPYC).", "LDA relaxation in VASP, 3 runs (20 atoms): 241 to 1,819 s each on 32 vCPUs (AMD EPYC).", "HSE06 single point in VASP, 4 runs (10 atoms): 385 to 503 s each on 32 vCPUs (AMD EPYC, Intel Xeon).", "r²SCAN+rVV10 single points with spin in VASP (10 atoms): 656 s on 32 vCPUs (AMD EPYC).", "r²SCAN+rVV10 single points with spin in VASP (10 atoms): 426 s on 16 vCPUs (AMD EPYC).", "a search for other forms with the learned potential PET-MAD (20 atoms): 275 s on 16 vCPUs (AMD EPYC).", "r²SCAN+rVV10 single points in VASP (20 atoms): 343 s on 32 vCPUs (AMD EPYC)."]}